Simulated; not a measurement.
{"formula": "CsUNbO6", "space_group": "P2_1/c", "property": "elastic stiffness", "method": {"name": "r²SCAN, from the stresses under strains of about 1% with the atoms relaxed, at 0 K", "program": "dft", "known_error": "In our tests of r²SCAN on semiconductors and insulators without moments, the bulk modulus was typically 6% from the measured one (167 crystals), and the shear modulus 4%, mostly too high (57)."}, "notes": ["The constants are the independent ones, in Voigt's notation, with x along a and y in the plane of a and b.", "The first three moduli are a polycrystal's, as Hill's means of Reuss's and Voigt's bounds, and they give the sound speeds and the Debye temperature. The hydrostatic bulk modulus is a single crystal's, in the limit of zero pressure. The minimum conductivity is Cahill's estimate of what vibrations alone would carry in the same solid fully disordered, at high temperature, and isn't the crystal's.", "An elastically stable crystal can still have unstable vibrations.", "The values leave out spin–orbit coupling.", "The remaining notes are on the crystal's structure and ground state.", "Where empty 5f levels set the gap, that in r²SCAN can be far narrower than a hybrid functional's, and we haven't tested it against measurement.", "With spin–orbit coupling a gap in r²SCAN is usually too narrow, so it needn't be nearer the real one than the gap without."], "caution": "Some of these results are doubtful; see the notes after them.", "structure": {"cell": {"a": 7.577, "b": 8.729, "c": 10.703, "beta": 104.61}, "sites": [["Cs", "4e", 0.0384, 0.2262, 0.3585], ["U", "4e", 0.4872, 0.0177, 0.1784], ["Nb", "4e", 0.3865, 0.6504, 0.9444], ["O", "4e", 0.1515, 0.6329, 0.9288], ["O", "4e", 0.2469, 0.0604, 0.1262], ["O", "4e", 0.2723, 0.0222, 0.7676], ["O", "4e", 0.425, 0.7126, 0.7795], ["O", "4e", 0.4655, 0.0585, 0.3895], ["O", "4e", 0.4646, 0.6473, 0.5052]], "relaxed_in": "r²SCAN", "starting_structure": "a measured one from the Crystallography Open Database"}, "values": {"bulk_modulus_GPa": 33.9, "shear_modulus_GPa": 17.2, "young_modulus_GPa": 44.1, "poisson_ratio": 0.28, "elastically_stable": true, "elastic_constants_GPa": {"C11": 29.6, "C12": 25.7, "C13": 19.8, "C22": 92.8, "C23": 37.6, "C33": 91.9, "C44": 36.4, "C55": 12.9, "C66": 12.2, "C15": -3.1, "C25": -9.5, "C35": -20.1, "C46": -5.2}, "density_g_per_cm3": 5.43, "hydrostatic_bulk_modulus_GPa": 25.5, "bulk_modulus_bounds_GPa": [25.5, 42.3], "shear_modulus_bounds_GPa": [13.3, 21.0], "universal_anisotropy_index": 3.6, "bulk_over_shear_modulus": 1.97, "young_moduli_along_x_y_z_GPa": [21.1, 64.7, 51.1], "linear_compressibilities_along_x_y_z_per_TPa": [28.9, 1.41, 8.83], "longitudinal_sound_speed_km_per_s": 3.23, "transverse_sound_speed_km_per_s": 1.78, "mean_sound_speed_km_per_s": 1.98, "debye_temperature_K": 221, "minimum_lattice_thermal_conductivity_W_per_m_K": 0.53}, "ground_state": {"method": "r²SCAN", "program": "dft", "energy_above_hull_meV_per_atom": 0, "magnetic_order": "none"}, "notes_on_the_results": {"notes": ["The crystal is so anisotropic that its polycrystal's moduli are only a rough guide.", "The remaining notes are on the crystal's structure and ground state.", "The ground state's band edges weren't searched for again with spin–orbit coupling, so its gap with that may be too wide."]}, "run_times": {"this_property": ["r²SCAN relaxation in a fixed cell for the elastic constants, 4 runs (36 atoms, 30 k-points): from 4.5 min (5 steps) to 15 min (8 steps) on 4 vCPUs, summing to 34 min.", "r²SCAN relaxation in a fixed cell for the elastic constants, 5 runs (36 atoms, 30 k-points): from 84 s to 3.7 min (both of those: 8 steps) on 16 vCPUs (AMD EPYC), summing to 13 min.", "Together these used 5.7 vCPU-hours."]}}